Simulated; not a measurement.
{"formula": "La2Ag2O2TeSe", "space_group": "P4mm", "property": "point defect", "of": {"defect": "N on O's site"}, "method": {"name": "HSE06 supercell at one k-point, with the atoms held where r²SCAN left them after a search in PBEsol, and corrected for its size", "program": "VASP 6.6.1, with our DFT code for the band gap and the permittivities, and pydefect 0.10.1 for the correction"}, "notes": ["Charges from +1 to −1 were calculated, in a supercell of 64 atoms whose images lie 11.8 Å apart. There, at one mean-value k-point, away from Γ, VASP relaxed ten defect structures with PBEsol, and then, with r²SCAN, the best at each charge that the defect held. A relaxation stops, often at its first step in the second functional, once it is predicted to gain under 4 meV more in the first or 8 meV in the second, and that gain is counted. One that runs out of steps may have up to 50 meV left. The size correction (after Kumagai and Oba) uses a static permittivity of 17 to 23 by axis.", "Only the nearest neighbours are listed, so longer bonds may be left out.", "A shallow level's depth isn't the hybrid's own, since the model takes its mass and permittivity from the study in r²SCAN.", "The remaining notes are on the crystal's structure and ground state.", "r²SCAN puts Cu's and Ag's filled d levels too high, so such a compound's gap is typically 0.6 to 1.1 eV too narrow, and can close.", "With spin–orbit coupling a gap in r²SCAN is usually too narrow, so it needn't be nearer the real one than the gap without."], "caution": "Some of these results are doubtful; see the notes after them.", "values": {"host_band_gap_eV": 2.05, "stable_charges": [0, -1], "transition_levels": [{"charges": "0/-1", "above_valence_band_eV": 0.03, "below_conduction_band_eV": 2.02, "kind": "shallow acceptor"}]}, "structure": {"cell": {"a": 4.183, "c": 9.701}, "sites": [["Ag", "2c", 0.5, 0, 0], ["La", "1a", 0, 0, 0.3555], ["La", "1b", 0.5, 0.5, 0.5995], ["O", "2c", 0.5, 0, 0.4788], ["Te", "1a", 0, 0, 0.7943], ["Se", "1b", 0.5, 0.5, 0.1888]], "relaxed_in": "r²SCAN", "starting_structure": "a calculated one from the Open Quantum Materials Database"}, "ground_state": {"method": "r²SCAN", "program": "our DFT code", "energy_above_hull_meV_per_atom": 3, "magnetic_order": "none"}, "notes_on_the_results": {"notes": ["VASP then ran HSE06 on two of the defect's structures and on the perfect cell, with the atoms held. Those are the states that were stable in r²SCAN or might become so, and the hybrid hasn't tested any other charge. The valence-band top is the perfect cell's highest level, moved by r²SCAN's step from its k-point to the true top, and the gap of 2.0 eV is HSE06's by our DFT code. These values leave out spin–orbit coupling, which narrows the ground state's gap by 0.19 eV.", "As the Fermi level rises through the gap, the defect's charge goes from 0 to −1. (0/−1) is shallow: no deeper state of its hole was found, and a hydrogen-like model with a calculated band mass of 0.77 free-electron masses binds it by roughly 0.025 eV. No positive state was found to be stable in the gap.", "Counting from the valence-band top, the study from r²SCAN's energies, in the same gap, has (0/−1) shallow, about 0.025 eV from the valence-band top by a hydrogen-like model.", "At a charge of −1, it has 4 La at 2.35 Å, where O had 4 La at 2.40 Å.", "In HSE06 some of the charge is in a band at a charge of 0, so that state is left out.", "These further numbers aren't settled. A state at a charge of 0 isn't counted, since some of the charge is in a band. If it is counted, then by HSE06's own states, at 0 and −1, (0/−1) lies 0.15 eV above the valence-band top. The energy of so spread a hole depends on the cell. At its one k-point, the perfect crystal's highest filled level lies 0.09 eV below the valence-band top, and the hole gains up to 0.10 eV by exchange with itself."], "on_the_method": {"known_error": "Only two deep acceptors' levels were checked, which were 0.06 and 0.13 eV deeper than measured."}}, "run_times": {"this_property": ["Our DFT code, r²SCAN single point (8 atoms, 64 k-points): 11 s on 4 vCPUs (AMD EPYC).", "Our DFT code, HSE06 single point with band energies (8 atoms, 64 k-points, bands at 1 k-point): 46 s on 16 vCPUs (AMD EPYC).", "Our DFT code, r²SCAN single point with band energies (8 atoms, 147 k-points, bands at 4 k-points): 12 s on 4 vCPUs (AMD EPYC).", "Our DFT code, r²SCAN DFPT Γ-point phonons, permittivity and Born charges with their ground state (8 atoms, 100 k-points, further k-points of its own for the field's response): 39 s on 16 vCPUs (AMD EPYC).", "pydefect, finite-size charge corrections, 10 runs: 2 to 3 s each on 4 vCPUs, summing to 22 s.", "Its runs, timed or not, include those on the perfect crystal, and the semilocal search for the defect's structures."]}}